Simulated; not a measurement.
{"formula": "MgZn4Al", "space_group": "Immm", "property": "optical response and colour of a metal", "method": {"name": "r²SCAN", "program": "dft", "known_error": "In our tests on 21 metals, its reflectance near 633 nm missed the measured one by 4 percentage points in the median, but by 19 to 28 in copper, TiN and AuAl₂, and in an earlier test by 38 in VN."}, "notes": ["The spectrum is that of independent particles, without local fields or spin–orbit coupling. The free electrons' damping isn't calculated, but taken as 0.1 eV. The transitions between bands are smeared by 0.1 eV, and their lifetimes, which would smooth peaks and dips, are left out.", "A reflectance is a flat surface's at normal incidence, and the colour is that of its mirror reflection in daylight. They and ε are means over polarisations. The film is free-standing and has that mean ε, and the sunlight is AM1.5G. The sphere is far smaller than the wavelength, and a value for a range is a mean over photon energy. The dip is the lowest clear local minimum from 390 to 750 nm, and its place is only rough.", "The lowest plasmon is taken as the first energy at which ε₁ rises through zero with an ε₂ under 2, or under 5 if that zero is sharp. The strongest peak of energy loss can lie far higher. Over 8 eV ε₁ often grazes zero, so the plasmon can be many eV wide, and another zero could have counted. Its energy hasn't been tested against measurement."], "structure": {"cell": {"a": 4.171, "b": 6.073, "c": 7.607}, "sites": [["Mg", "2a", 0, 0, 0], ["Zn", "8l", 0, 0.2288, 0.3364], ["Al", "2d", 0.5, 0, 0.5]], "relaxed_in": "r²SCAN", "starting_structure": "a calculated one from the Alexandria database"}, "values": {"unscreened_plasma_energy_of_free_electrons_eV": 9.47, "least_unscreened_plasma_energy_over_polarisations_eV": 8.82, "polarisation_of_plasmon_and_onset": "along b", "lowest_plasmon_eV": 12.9, "interband_onset_eV": null, "reflectance_percent": {"450 nm": 86, "550 nm": 83, "633 nm": 81, "650 nm": 81}, "permittivity_at_633_nm": {"ε1": -32, "ε2": 30}, "dip_in_reflectance": {"wavelength_nm": 710, "reflectance_percent": 80}, "interband_ε2": {"0.5 eV": 52, "0.75 eV": 36, "1 eV": 38, "1.25 eV": 38, "1.5 eV": 38, "2 eV": 27, "3 eV": 7.3, "5 eV": 1.6}, "plasmonic_quality_−ε1/ε2_at_633_nm": 1.1, "colour_CIELAB": {"L*": 93, "a*": -1, "b*": -2, "C*": 2}, "sunlight_absorbed_by_an_opaque_piece_percent": 15, "daylight_through_a_10_nm_film_percent": 11, "width_of_hyperbolic_range_eV": 0.0, "absorption_of_a_small_sphere_in_water_um2_per_um3": {"400 to 700 nm": 5.0, "700 to 1350 nm": 1.9}, "mean_interband_ε2_from_800_to_2500_nm": 38}, "ground_state": {"method": "r²SCAN", "program": "dft", "energy_above_hull_meV_per_atom": 104, "magnetic_order": "none"}, "notes_on_the_results": {"notes": ["The free electrons' plasma energy is 9.47 eV (8.8 along a, 10.3 along b and 9.2 along c). The plasmon is given for light polarised along b, where the crystal conducts best. With the transitions between bands, the lowest plasmon lies at 12.90 eV, where that polarisation's ε₁ rises through zero and ε₂, with the free electrons' part, is 0.50.", "For light polarised along b, the ε₂ of the transitions between bands is already over 1 at 0.3 eV, the lowest energy that is looked at, so no onset is given. A clear window, in which it stays under 1 just above the plasmon, is looked for only where the plasmon lies under 5 eV.", "At 633 nm, by axis, ε is −18 + 44i along a, −37 + 20i along b and −41 + 25i along c. Depending on the polarisation, it reflects 73% along a, 86% along b and 86% along c, a contrast of 14 points by the unrounded values.", "The absorption of a small sphere of it in water has no strong, clear peak between 0.5 and 5 eV, but rises to 76 μm² per μm³ by 5 eV. The sphere's plasmon needs ε₁ near −3.5 and a small ε₂."]}, "run_times": {"this_property": ["r²SCAN single point with independent-particle optics (6 atoms, 648 k-points, 324-point k-mesh for the optics, 63 bands, k·p interpolation between the k-points): 1.7 min on 4 vCPUs (Intel Xeon)."]}}